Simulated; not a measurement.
{"reaction": "Pt(MeCp)HMe2 → Pt(MeCp)Me + CH4", "what": "Reductive elimination of H–Me from hydridodimethyl(methylcyclopentadienyl)platinum, in the gas", "ligands": {"MeCp": "methylcyclopentadienyl", "Me": "methyl"}, "about": "Each species is calculated as one uncharged molecule in vacuum, in its lowest form found, whatever its form in a real solid, liquid or vapour. Molecules are chosen to fill series, and some have never been made.", "method": {"program": "The DFT code, in Gaussian basis sets, with all electrons and scalar relativity (X2C).", "structures": "Shapes, conformers and spins were searched with the learned potential OrbMol-v2. The lowest few of each spin were then relaxed in PBE0-D3(BJ), which also gave the harmonic vibrations. That used x2c-TZVPPall on C and H, and the energies' basis on other atoms.", "energies": "Single points on those structures, each with a search for lower electronic states, in x2c-TZVPPall (quadruple zeta from K on) with added diffuse functions, and with no counterpoise correction. Open shells are unrestricted, and so is a singlet where that lowers it. Each species has the spin that is lowest in ωB97M-V, which is the main method. ωB97M(2) is a double hybrid. Its second-order term can fail badly for a partly filled d shell, above all in the first row.", "CCSD(T)": "On restricted Hartree–Fock orbitals, in x2c-TZVPPall, plus MP2's change on going to x2c-QZVPPall with added diffuse functions. Hf to Hg instead have cc-pwCVTZ-PP and cc-pwCVQZ-PP, with core potentials. The valence is correlated, with any shells just under it, and the rest is frozen. It isn't extrapolated to a complete basis.", "thermal_terms": "An ideal gas at 1 bar, of rigid rotors with PBE0-D3(BJ)'s unscaled harmonic vibrations. The entropy of modes under about 100 cm⁻¹ is damped by Grimme's formula. Only one conformer counts, so entropies and free energies of floppy molecules are rough. All the methods share these terms, and the spin–orbit shift.", "charges_and_bond_orders": "Intrinsic charges and spin populations come from the DFT code's own form of intrinsic atomic orbitals, and bond orders are Wiberg–Mayer indices in similar orbitals.", "spin_orbit_coupling": "Its shift is that of self-consistent two-component PBE0, in a triple-zeta basis with spin–orbit core potentials on heavy atoms. A light degenerate radical has its first-order lowering instead, and a free F, Cl or Br atom has its hydride's shift plus that lowering (an atom's from the DFT code's built-in PBE atom)."}, "check_against_measurements": "This reaction counts as unchecked, as the check had too few cases like it. On 16 measured enthalpies of reductive elimination (of H2, CH4, SiH4 or a halogen, mostly from groups 13 and 14), ωB97M-V is off by a mean of 11 kJ/mol (3.7%), and passes the marks that were set beforehand.", "check_of_the_search": "Of 139 random reactions that were searched again, with 2.5 times the effort and other random starts, 0 of 263 species and 2 of 32 saddles came out over 4 kJ/mol lower. The largest fall in a barrier was 41 kJ/mol (13%). The reaction enthalpies moved by a mean of 0.1 kJ/mol (0.04%). That leaves out 1 whose repeat hadn't ended.", "doubts": ["Some of these results are doubtful; see the notes after them."], "products_less_reactants": {"enthalpy_at_298_K_kJ_per_mol": {"ωB97M-V": 100.5, "PBE0-D3(BJ)": 99.2, "r²SCAN-D4": 101.1, "ωB97M(2)": 107.2, "CCSD(T)": 96.0}, "agreement": "The 5 values agree on its sign. They span 11 kJ/mol, or 11% of ωB97M-V's.", "its_parts_kJ_per_mol": {"ωB97M-V electronic energy": 106.8, "spin–orbit shift": -2.0, "PBE0-D3(BJ) zero-point energy": -8.1, "heating to 298 K": 3.8}, "PBE0-D3(BJ)_entropy_at_298_K_J_per_mol_K": 144, "ωB97M-V_Gibbs_energy_at_1_bar_kJ_per_mol": {"298 K": 58, "500 K": 27, "700 K": -3}, "D3(BJ)_dispersion's_part_of_PBE0's_value_kJ_per_mol": 13.4}, "barrier": {"path": "One step, in the reactant's spin, in which a hydrogen moves from the centre to the ligand, which leaves. No other mechanism was searched, and one may be faster.", "search": "It's the lowest found in 24 tries with the learned potential OrbMol-v2, refined in PBE0-D3(BJ). Only the potential's own saddle, which lies close by, was followed downhill to both sides.", "check_against_measurements": "This reaction counts as unchecked, as the check had too few cases like it. A check on 9 measured activation energies (of β-hydride elimination from alkyls of B, Al and Ga, and of the decay of SiH4, Si2H6 and GeH4) missed its marks, as only 5 gave a saddle in PBE0. With ωB97M-V added for such saddles, 9 of the same cases give one, and ωB97M-V is off by a mean of 10 kJ/mol (6.3%), and most on Si2H6, whose saddle lies under its products. Its changes between like molecules are 83% off, and too few are clear for a verdict.", "notes": ["In enthalpy the saddle lies below the separate products, so parting those takes more than this barrier."], "from_the_separate_reactants_to_the_saddle_without_tunnelling": {"enthalpy_at_298_K_kJ_per_mol": {"ωB97M-V": 67.1, "PBE0-D3(BJ)": 68.6, "r²SCAN-D4": 76.6, "ωB97M(2)": 70.6, "CCSD(T)": 72.1}, "agreement": "The 5 values agree on its sign. They span 9 kJ/mol, or 14% of ωB97M-V's.", "its_parts_kJ_per_mol": {"ωB97M-V electronic energy": 72.1, "spin–orbit shift": 1.2, "PBE0-D3(BJ) zero-point energy": -6.6, "heating to 298 K": 0.5}, "PBE0-D3(BJ)_entropy_at_298_K_J_per_mol_K": 3, "ωB97M-V_Gibbs_energy_at_1_bar_kJ_per_mol": {"298 K": 66, "500 K": 66, "700 K": 67}, "D3(BJ)_dispersion's_part_of_PBE0's_value_kJ_per_mol": 1.3}, "saddle_in_PBE0-D3(BJ)": {"imaginary_wavenumber_cm⁻¹": 490, "breaking": [{"bond": "Pt–H", "length_Å": 1.611, "order": 0.36}, {"bond": "Pt–C", "length_Å": 2.205, "order": 0.4}], "forming": [{"bond": "C–H", "length_Å": 1.333, "order": 0.53}], "moving_hydrogen's_intrinsic_charge_e": 0.12, "centre's_intrinsic_charge_e": 0.71, "atoms_Å": "Pt 0.000 0.000 0.000; C -2.188 -0.566 0.039; C -1.706 -0.240 1.350; C -2.212 0.857 2.221; C -0.890 -1.355 1.792; C -0.785 -2.256 0.741; C -1.543 -1.753 -0.368; H -2.886 0.020 -0.537; H -1.437 1.215 2.899; H -2.556 1.704 1.627; H -3.052 0.507 2.828; H -0.414 -1.429 2.758; H -0.184 -3.153 0.731; H -1.668 -2.247 -1.319; H 0.763 0.437 -1.351; C 1.907 -0.194 -1.088; H 2.335 -0.702 -0.225; H 1.921 -0.865 -1.945; H 2.515 0.688 -1.290; C 0.715 1.753 0.784; H 1.112 1.571 1.786; H 1.511 2.188 0.177; H -0.095 2.482 0.857"}}, "rates": {"method": "Transition-state theory for this one path, with no tunnelling or recrossing. It's capped where the step or its reverse would outrun the collisions of hard spheres 5 Å across. It's the forward rate alone, in the high-pressure limit, so a small molecule at a reactor's pressure can be far slower, and a surface far faster. The rates aren't checked against measurements, and an error of 10 kJ/mol changes one 8-fold at 300 °C. The methods share their entropies, whose error can be tenfold too, and isn't in the spread.", "200 °C": {"log10_of_the_rate_per_s": {"ωB97M-V": 5.7, "PBE0-D3(BJ)": 5.5, "r²SCAN-D4": 4.6, "ωB97M(2)": 5.3, "CCSD(T)": 5.1}, "spread_across_methods_in_powers_of_ten": 1.0, "in_ωB97M-V": {"set_by": "the saddle", "ΔH_kJ_per_mol": 67, "log10_of_the_prefactor_of_exp(−ΔH/RT)_per_s": 13.0}}, "300 °C": {"log10_of_the_rate_per_s": {"ωB97M-V": 7.0, "PBE0-D3(BJ)": 6.9, "r²SCAN-D4": 6.2, "ωB97M(2)": 6.7, "CCSD(T)": 6.6}, "spread_across_methods_in_powers_of_ten": 0.9, "in_ωB97M-V": {"set_by": "the saddle", "ΔH_kJ_per_mol": 66, "log10_of_the_prefactor_of_exp(−ΔH/RT)_per_s": 13.1}}, "400 °C": {"log10_of_the_rate_per_s": {"ωB97M-V": 8.0, "PBE0-D3(BJ)": 7.9, "r²SCAN-D4": 7.3, "ωB97M(2)": 7.7, "CCSD(T)": 7.6}, "spread_across_methods_in_powers_of_ten": 0.7, "in_ωB97M-V": {"set_by": "the saddle", "ΔH_kJ_per_mol": 65, "log10_of_the_prefactor_of_exp(−ΔH/RT)_per_s": 13.1}}}, "species": [{"species": "Pt(MeCp)HMe2", "name": "hydridodimethyl(methylcyclopentadienyl)platinum", "formula": "C8H14Pt", "spin": "singlet", "spins_tried": ["singlet", "triplet", "quintet"], "starts_relaxed": {"by the learned potential": 38, "by DFT, until clearly higher": 7}, "in_PBE0-D3(BJ)": {"bonds_to_the_centre": [{"ligand": "MeCp", "count": 1, "binds": "by 5 of its 5 possible donor atoms", "distances_Å": {"Pt–C": [2.296, 2.298, 2.299, 2.312, 2.325]}, "sum_of_those_bonds'_orders": 0.82, "ligand's_intrinsic_charge_e": -0.41}, {"ligand": "H", "count": 1, "distances_Å": {"Pt–H": 1.541}, "bond_order": 0.68, "relaxed_force_constant_N_per_m": 321, "ligand's_intrinsic_charge_e": -0.08}, {"ligand": "Me", "count": 2, "distances_Å": {"Pt–C": 2.057}, "bond_order": 0.72, "relaxed_force_constant_N_per_m": 250, "ligand's_intrinsic_charge_e": -0.21}], "angles_degrees": {"C–Pt–C": [85], "C–Pt–H": [81, 82], "C–Pt–MeCp": [128, 130], "H–Pt–MeCp": [132]}, "centre's_charge_e": {"intrinsic": 0.92, "Bader": 0.44}, "dipole_moment_D": 1.98, "highest_filled_level_eV": -6.33, "orbital_gap_eV": 5.94, "zero_point_energy_kJ_per_mol": 509.5, "entropy_at_298_K_J_per_mol_K": 449, "strongest_harmonic_infrared_bands_[cm⁻¹,km/mol]": [[819, 86], [2371, 102], [3043, 87], [3123, 26], [3150, 57]], "atoms_Å": "Pt 0.000 0.000 0.000; C -2.232 -0.467 0.288; C -1.678 -0.293 1.583; C -2.073 0.745 2.574; C -0.697 -1.307 1.775; C -0.666 -2.116 0.600; C -1.611 -1.606 -0.317; H -3.015 0.135 -0.145; H -1.222 1.061 3.178; H -2.486 1.624 2.081; H -2.836 0.351 3.252; H -0.111 -1.455 2.668; H -0.021 -2.965 0.435; H -1.829 -2.005 -1.294; H 0.130 0.672 -1.381; C 1.997 -0.361 -0.338; H 2.479 -0.576 0.617; H 2.103 -1.225 -0.996; H 2.495 0.490 -0.797; C 0.611 1.859 0.624; H 1.053 1.762 1.618; H 1.348 2.304 -0.042; H -0.256 2.519 0.678"}}, {"species": "Pt(MeCp)Me", "name": "methyl(methylcyclopentadienyl)platinum", "formula": "C7H10Pt", "spin": "singlet", "spins_tried": ["singlet", "triplet"], "electronic_energies_of_other_low_spins_over_this_one_kJ_per_mol": {"triplet": {"ωB97M-V": 11.7, "PBE0-D3(BJ)": 15.1, "r²SCAN-D4": 15.0, "ωB97M(2)": 23.2}}, "starts_relaxed": {"by the learned potential": 50, "by DFT, until clearly higher": 6}, "in_PBE0-D3(BJ)": {"bonds_to_the_centre": [{"ligand": "MeCp", "count": 1, "binds": "by 3 of its 5 possible donor atoms", "distances_Å": {"Pt–C": [2.078, 2.123, 2.405, 2.682, 2.824]}, "sum_of_those_bonds'_orders": 1.39, "ligand's_intrinsic_charge_e": -0.16}, {"ligand": "Me", "count": 1, "distances_Å": {"Pt–C": 2.0}, "bond_order": 0.78, "relaxed_force_constant_N_per_m": 248, "ligand's_intrinsic_charge_e": -0.31}], "angles_degrees": {"C–Pt–MeCp": [148]}, "centre's_charge_e": {"intrinsic": 0.47, "Bader": 0.21}, "dipole_moment_D": 1.32, "highest_filled_level_eV": -5.71, "orbital_gap_eV": 3.34, "zero_point_energy_kJ_per_mol": 384.0, "entropy_at_298_K_J_per_mol_K": 407, "strongest_harmonic_infrared_bands_[cm⁻¹,km/mol]": [[522, 87], [738, 38], [1046, 35], [1476, 39], [3080, 42]], "atoms_Å": "Pt 0.000 0.000 0.000; C -1.459 0.760 1.342; C -0.261 1.602 1.297; C 0.691 1.798 2.426; C -0.508 2.620 0.257; C -1.630 2.269 -0.414; C -2.161 1.041 0.171; H -1.724 0.062 2.122; H 1.671 2.107 2.062; H 0.316 2.581 3.093; H 0.811 0.883 3.005; H 0.159 3.441 0.039; H -2.033 2.755 -1.290; H -3.061 0.541 -0.152; C 1.901 -0.593 -0.185; H 2.610 0.198 -0.437; H 1.841 -1.290 -1.043; H 2.276 -1.161 0.668"}}, {"species": "CH4", "name": "methane", "formula": "CH4", "smiles": "C", "spin": "singlet"}], "notes_on_the_results": {"doubts": ["In ωB97M-V the triplet of Pt(MeCp)Me is only 12 kJ/mol higher, which is too little to be sure of its spin."]}, "run_times": ["search over shapes, conformers and spins, with the learned potential OrbMol-v2, 3 runs (5 to 23 atoms): 17 to 208 s each on 4 vCPUs (AMD EPYC).", "PBE0-D3(BJ) relaxations and vibrations, in the DFT code, 2 runs (18 to 23 atoms): 644 to 1,055 s each on 8 vCPUs (AMD EPYC, Intel Xeon).", "single points in four functionals, with PBE0's charges and bond orders, in the DFT code, 4 runs (18 to 23 atoms): 193 to 429 s each on 8 vCPUs (AMD EPYC, Intel Xeon).", "PBE0-D3(BJ) relaxations and vibrations, in the DFT code (5 atoms): 7 s on 4 vCPUs (AMD EPYC).", "single points in four functionals, with PBE0's charges and bond orders, in the DFT code (5 atoms): 14 s on 4 vCPUs (AMD EPYC).", "PBE0 single points without and with spin–orbit coupling, in the DFT code, 3 runs (18 to 23 atoms): 13 to 21 s each on 8 vCPUs (AMD EPYC).", "CCSD(T) in a triple-zeta basis, and MP2 in a quadruple-zeta one, in the DFT code, 2 runs (23 atoms): 27 to 28 s each on one H200.", "CCSD(T) in a triple-zeta basis, and MP2 in a quadruple-zeta one, in the DFT code (18 atoms): 296 s on 32 vCPUs (AMD EPYC).", "PBE0 single points without and with spin–orbit coupling, in the DFT code (5 atoms): 3 s on 4 vCPUs (AMD EPYC).", "CCSD(T) in a triple-zeta basis, and MP2 in a quadruple-zeta one, in the DFT code (5 atoms): 5 s on 4 vCPUs (AMD EPYC).", "search for the saddle point, with the learned potential OrbMol-v2 (23 atoms): 397 s on 4 vCPUs (AMD EPYC).", "PBE0-D3(BJ) saddle search and vibrations, in the DFT code (23 atoms): 237 s on 8 vCPUs (AMD EPYC)."]}